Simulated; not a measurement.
{"formula": "Ag2SO4", "space_group": "I-42m", "property": "large polarons", "method": {"name": "r²SCAN, by Fröhlich's model and Feynman's solution of it, from the band masses, the Born charges and the vibrations at Γ", "program": "dft", "known_error": "In our tests on six simple semiconductors and halides, the electrons' coupling lay within 20% of the value that follows from measurements in five (listed by Devreese, arXiv:cond-mat/0004497) and was half of it in CuCl (whose measured phonon we took from memory), and holes, edges of d or f bands and compounds of Pb, Bi or Po weren't tested."}, "notes": ["Masses are in electron masses, at the polar phonons' energy from each band edge, and α is the Fröhlich coupling. The model leaves out short-range forces, which can trap a carrier whatever its α.", "Here k is in the reciprocal vectors of the cell that is given.", "The remaining notes are on the crystal's structure and ground state.", "r²SCAN puts Cu's and Ag's filled d levels too high, so such a compound's gap is typically 0.8 to 1.5 eV too narrow, and can close."], "caution": "Some of these results are doubtful; see the notes after them.", "structure": {"cell": {"a": 5.953, "c": 5.959}, "sites": [["Ag", "4d", 0, 0.5, 0.25], ["S", "2a", 0, 0, 0], ["O", "8i", 0.1459, 0.1459, 0.141]], "relaxed_in": "r²SCAN", "starting_structure": "a calculated one from the Alexandria database"}, "values": {"electron_frohlich_coupling": 3.96, "electron_polaron_binding_meV": 107, "electron_polaron_mass_m_e": 1.2, "hole_frohlich_coupling": 6.04, "hole_polaron_binding_meV": null, "hole_polaron_mass_m_e": null, "mean_longitudinal_polar_phonon_meV": 26}, "ground_state": {"method": "r²SCAN", "program": "dft", "energy_above_hull_meV_per_atom": 26, "magnetic_order": "none"}, "notes_on_the_results": {"notes": ["ε∞ is 3.12 and ε₀ is 10.5, and 1/ε∞ − 1/ε₀, as a mean over directions, is 0.215. The longitudinal polar modes that screen most lie between 10 and 138 meV. One mean stands for them only roughly.", "Electrons, at Γ: the conductivity mass is 0.49, and α uses ⟨√m⟩² = 0.49. Summed over the polar modes, α is 3.96, and with a mean phonon of 25 meV the length √(ħ/2mω) is 17.4 Å. The polaron is bound by 107 meV, and its mass is 1.2.", "Holes, at the zone-boundary point k = (0, 0, 1): the conductivity mass is 1.1, and α uses ⟨√m⟩² = 1.1. Summed over the polar modes, α is 6.04, and with a mean phonon of 25 meV the length √(ħ/2mω) is 11.7 Å. The polaron is bound by 169 meV, and its mass is 8.2. The polaron's binding and mass count as no value, since so strongly coupled a carrier may well trap itself and hop, which a large polaron's model doesn't describe.", "With so narrow a calculated gap, ε∞ and a light band's mass can be far off, and the polarons' values with them.", "The remaining notes are on the crystal's structure and ground state.", "The crystal lies 26 meV per atom above another structure of this formula, one from the Materials Project in space group Fddd."]}, "run_times": {"this_property": ["r²SCAN DFPT Γ-point phonons, permittivity and Born charges with their ground state (7 atoms, 192 k-points, further k-points of its own for the field's response): 25 s on 16 vCPUs (Intel Xeon).", "r²SCAN single point with band energies, 2 runs (7 atoms, 5×5×5 k-mesh, bands at 49 k-points): 15 to 17 s each on 4 vCPUs (Intel Xeon).", "Together these used 8.8 vCPU-minutes."]}}